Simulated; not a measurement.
{"formula": "TmMn6Sn6", "space_group": "P6/mmm", "property": "magnetic ground state among collinear orders", "method": {"name": "r²SCAN", "program": "our DFT code", "known_error": "On metals of V to Ni other than oxides and halides in our tests, it told rightly whether a magnet has a net moment or is an antiferromagnet in 82 of 96, made strong magnets' net moments 14% too large on average, and gave moments to 13 of 22 that have no magnetic order. Its competing phases and elements may have used one too. Put on one zero, their energies agreed within 0.13 meV per atom in nine of ten, but about one magnetic run in fifty ended in another state."}, "notes": ["The moments are spins alone, and a site's is that within a sphere whose radius is about 0.4 of its atom's shortest bond.", "A label such as Sn2 counts that element's sites, in the structure's order.", "The values with spin–orbit coupling rest on a further run, with no atom moved and the spins started along c. All the others leave it out. That run, and the one without it on the same k-points, are VASP's in r²SCAN, since our DFT code can't add it with our PAW files that hold 4f electrons in the core. VASP's hold them there too.", "Tm is calculated as trivalent, with its 4f electrons held in the core, so their moment and levels are left out. Its PAW file is pslibrary's, regenerated with an added f projector that was set by agreement with VASP.", "The ground state's values with spin–orbit coupling are our DFT code's without it, plus the changes that VASP finds in r²SCAN, since our DFT code can't add it with our PAW files that hold 4f electrons in the core.", "r²SCAN can give a metal moments that are too large, or that the real one lacks, and can choose the wrong order.", "r²SCAN's large moments on Mn made several metals' volumes over 5% too large in our tests."], "caution": "Some of these results are doubtful; see the notes after them.", "values": {"magnetic_order_without_4f_moments": "antiferromagnetic", "kind_of_order_is_decided_in_this_method": true, "net_moment_without_4f_moments_μB_per_formula_unit": 0.0, "site_moments_without_4f_moments_μB": {"Mn": [3.62, -3.62, 3.54, -3.54], "Sn2": [0.08, -0.08]}, "with_spin_orbit": {"sizes_of_spin_moments_without_4f_moments_μB": {"Mn": 3.57}, "net_spin_moment_without_4f_moments_μB_per_formula_unit": 0.06}, "without_it_on_the_same_k_points": {"sizes_of_spin_moments_without_4f_moments_μB": {"Mn": 3.57}, "net_spin_moment_without_4f_moments_μB_per_formula_unit": 0.0}, "list_of_orders": [{"order": "spins opposed in none of the Mn–Mn pairs at 2.82 Å, all at 4.49 Å and none at 4.62 Å", "energy_meV_per_magnetic_atom": -0.6}, {"order": "parallel spins", "energy_meV_per_magnetic_atom": 0}, {"order": "the ground state's order (spins opposed in 1/3 of the Mn–Mn pairs at 2.82 Å, 2/3 at 4.49 Å and 1/3 at 4.62 Å)", "energy_meV_per_magnetic_atom": 1.3}, {"order": "spins opposed in none of the Mn–Mn pairs at 2.82 Å, all at 4.49 Å and all at 4.62 Å", "energy_meV_per_magnetic_atom": 24}]}, "structure": {"cell": {"a": 5.624, "c": 9.071}, "sites": [["Tm", "1a", 0, 0, 0], ["Mn", "6i", 0.5, 0, 0.2467], ["Sn", "2c", "1/3", "2/3", 0], ["Sn", "2d", "1/3", "2/3", 0.5], ["Sn", "2e", 0, 0, 0.3372]], "relaxed_in": "r²SCAN", "starting_structure": "a calculated one from the Materials Project"}, "measured": ["The measured magnetic order of its Mn atoms is antiferromagnetic (quoted by Huang et al., arXiv:2303.00627, 2023).", "A real order can be non-collinear, or repeat over a longer distance than any of the few arrangements that are calculated."], "ground_state": {"method": "r²SCAN", "program": "our DFT code", "energy_above_hull_meV_per_atom": 0}, "notes_on_the_results": {"notes": ["By their coarse meshes of k-points, the list's energies can be several meV off.", "Spins are opposed in 1/3 of the Mn–Mn pairs at 2.81 Å. The spins form (101) layers 2.1 Å apart, two up and two down.", "This is the lowest state found from 14 collinear starts. The list's distances and energies, per Mn, are from rougher runs with fewer k-points, on the structure relaxed from parallel spins. With the two compared states relaxed and with the full k-points, this state lies 5.8 meV per Mn below parallel spins. The order that is lowest in the list has no final run to set against this one, so the pattern of the opposed spins is in doubt. The list leaves out further states, from +25 up.", "In its magnetic order, a distortion strains the crystal by up to 0.5% and shifts atoms by up to 0.03 Å, which is averaged out in the structure that is given."]}}